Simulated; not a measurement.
{"formula": "Sr2RhF7", "space_group": "P2_1/c", "property": "surface energy and band edges", "of": {"face": "(1 0 -2)", "termination": "F, with 2 F at 0.16 Å, F at 0.32 Å and F at 0.67 Å beneath it as cut"}, "method": {"name": "r²SCAN on a slab, with HSE06 for the band edges that are marked so", "program": "dft", "known_error": "In our tests on ten faces, ionisation energies were on average 0.4 eV off in HSE06 and 0.8 in r²SCAN, and up to 1.1 and 1.7 too low (MgO), and seven faces' affinities 0.3 and 0.4 eV off on average, and up to 0.9 and 1.2; the surface energy is untested."}, "notes": ["The band edges are the crystal's own, and leave out the face's states in the gap.", "The cut breaks 17.2 Sr–F (2.53 to 2.97 Å) bonds per nm², for the two new faces together.", "The slab is bare and stoichiometric. A learned potential (PET-OMat) chose its cut and starting positions, from which r²SCAN relaxed it, with its middle held. A reconstruction may have been missed.", "The remaining notes are on the crystal's structure and ground state.", "In our tests on compounds of Rh, Ir, Pd, Pt or Au with oxygen or a halogen, the gap in r²SCAN was typically 30 to 50% narrower than HSE06's, which may itself be too wide."], "values": {"surface_energy_J_per_m2": 0.39, "ionisation_energy_eV": 6.74, "electron_affinity_eV": 4.12, "ionisation_energy_hse06_eV": 8.07, "electron_affinity_hse06_eV": 3.54, "gap_at_face_eV": 2.2, "filled_surface_states_above_valence_top_eV": 0.42, "tensile_surface_stress_averaged_over_directions_N_per_m": 0.8, "outer_atoms_move_out_from_slab_middle_A": {"F": -0.15}}, "structure": {"cell": {"a": 5.513, "b": 11.676, "c": 8.63, "beta": 90.76}, "sites": [["Sr", "4e", 0.2259, 0.0595, 0.1542], ["Sr", "4e", 0.2328, 0.7078, 0.054], ["Rh", "4e", 0.3121, 0.1327, 0.6796], ["F", "4e", 0.0128, 0.227, 0.7132], ["F", "4e", 0.1043, 0.6054, 0.5114], ["F", "4e", 0.1334, 0.5149, 0.1762], ["F", "4e", 0.2367, 0.1642, 0.4585], ["F", "4e", 0.3851, 0.5543, 0.8734], ["F", "4e", 0.4189, 0.1017, 0.8966], ["F", "4e", 0.4864, 0.7243, 0.313]], "relaxed_in": "r²SCAN", "starting_structure": "a calculated one from the Materials Project", "slab": {"atoms": 240, "thickness_A": 20.5, "surface_cell": {"a": 11.68, "b": 13.91, "gamma": 90.0}}}, "ground_state": {"method": "r²SCAN", "program": "dft", "energy_above_hull_meV_per_atom": 0, "magnetic_order": "none"}, "run_times": {"this_property": ["The learned potential PET-OMat, first guess at the structure, which DFT may not use (40 atoms): 13 s on 4 vCPUs (AMD EPYC).", "The learned potential PET-OMat, screening and relaxations of candidate slabs, 5 runs: from 6 s (at most 128 atoms) to 12 min (at most 128 atoms, 12 faces) on 16 vCPUs (AMD EPYC), summing to 26 min.", "r²SCAN relaxation in a fixed cell, 8 runs (cell with vacuum): from 82 s (80 atoms, 6 k-points, 7 steps) to 11 min (240 atoms, 4 k-points, 20 steps) on 16 vCPUs, summing to 36 min.", "r²SCAN single point, 16 runs: from 8 s (40 atoms, 32 k-points) to 7.5 min (240 atoms, 6 k-points, cell with vacuum) on 16 vCPUs, summing to 20 min.", "r²SCAN single point with band energies, 4 runs (cell with vacuum): from 2.7 min (120 atoms, 8 k-points, bands at 22 k-points) to 11 min (240 atoms, 4 k-points, bands at 12 k-points) on 16 vCPUs, summing to 30 min.", "r²SCAN single point with band energies, 2 runs (40 atoms, bands at 1 k-point): 31 s (12 k-points) and 39 s (16 k-points) on 4 vCPUs (Intel Xeon).", "HSE06 single point with band energies (40 atoms, 16 k-points, bands at 1 k-point): 17 s on 32 vCPUs (AMD EPYC).", "HSE06 single point, 4 runs (cell with vacuum): from 2.3 min (80 atoms, 6 k-points) to 9.5 min (160 atoms, 2 k-points) on 16 vCPUs, summing to 23 min.", "Together these used 36 vCPU-hours.", "These runs were for 4 cuts of its faces together."]}}